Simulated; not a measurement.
{"formula": "DyAl", "space_group": "Pbcm", "property": "phonon-limited electrical resistivity", "method": {"name": "Harmonic phonons and their coupling to the electrons by linear response in r²SCAN, without spin–orbit coupling, and then the Boltzmann equation, whose result our own script scales to the converged plasma energy", "program": "our DFT code", "known_error": "In our tests it gave 0.35 to 1.6 times the measured resistivities of 37 compounds, and typically 0.85 times, but no crystal in those tests has 4f moments."}, "notes": ["The mesh of phonons stands for a supercell 11 Å wide. The electrons' smearing of 0.4 eV, with which the phonons were calculated, can hide a weak charge-density wave. For the sums over the Fermi surface, the phonons and their coupling were interpolated onto a much denser mesh.", "The resistivity that is given without an axis is the inverse of the conductivity's mean over directions, the mean free path is a mean too, and the plasma energy a root mean square.", "The 4f moments of Dy, which would scatter the carriers too, are left out.", "In our tests on 20 superconductors, λ in r²SCAN was typically 1.5 times the value inferred from experiment.", "The remaining notes are on the crystal's structure and ground state.", "Dy is calculated as trivalent, with its 4f electrons held in the core, so their moment and levels are left out. Its PAW file is pslibrary's, regenerated with an added f projector that was set by agreement with VASP."], "caution": "Some of these results are doubtful; see the notes after them.", "values": {"resistivity_300K_microohm_cm": 72, "resistivity_by_axis_300K_microohm_cm": {"a": 150, "b": 84, "c": 44}, "resistivity_rise_300K_percent_per_K": 0.36, "resistivity_77K_microohm_cm": 13, "resistivity_of_8nm_wire_along_best_of_three_axes_300K_microohm_cm": 60, "current_weighted_mean_free_path_300K_nm": 4.4, "drude_lifetime_300K_fs": 13, "electronic_thermal_conductivity_by_wiedemann_franz_300K_W_per_m_K": 10, "plasma_energy_eV": 2.3, "plasma_energy_by_axis_eV": {"a": 1.6, "b": 2.1, "c": 2.9}, "root_mean_square_fermi_speed_1e6_m_per_s": 0.3, "states_of_both_spins_at_fermi_level_per_eV_per_atom": 0.52, "electron_phonon_coupling_lambda": 0.31, "transport_electron_phonon_coupling": 0.32, "phonon_energy_below_which_half_of_the_transport_coupling_lies_meV": 12, "phonon_energy_below_which_half_of_the_resistivity_at_77K_lies_meV": 10}, "structure": {"cell": {"a": 5.812, "b": 11.384, "c": 5.596}, "sites": [["Dy", "4d", 0.0967, 0.1669, 0.25], ["Dy", "4d", 0.336, 0.4851, 0.25], ["Al", "4c", 0.5666, 0.25, 0], ["Al", "4d", 0.1638, 0.9008, 0.25]], "relaxed_in": "r²SCAN", "starting_structure": "a calculated one from the Materials Project"}, "ground_state": {"method": "r²SCAN", "program": "our DFT code", "energy_above_hull_meV_per_atom": 0, "magnetic_order_without_4f_moments": "none"}, "notes_on_the_results": {"notes": ["In μΩ cm, the resistivity is 1207 times the transport coupling, λ_tr, over the square of the plasma energy in eV, times 0.96 for how fully 300 K excites the phonons, and times 1.02 for the rest: the current favours the states that scatter least, and the bands change within kT of the Fermi level. The rise with temperature and the value at 77 K are by Ziman's formula, which at 77 K lay 10 to 80% above the full Boltzmann equation in our tests.", "The wire is a square one along c, the best of three directions at right angles, whose walls scatter every electron diffusely. Wires in other directions may differ: in our two tests on cubic metals, they gave up to 7% more in NiAl, and about twice as much in ReO₃.", "The mean free path isn't scaled to the converged plasma energy, and its convergence with the mesh for the Fermi surface wasn't checked. With an eighth of the points on the mesh for the Fermi surface, the resistivity comes out within 1%, and the wire's differs by under 1%. The full mesh's density of states is within 3% of the converged one. The phonons' own mesh wasn't refined. At q = (0, 0.5, 0), q = (0, 0.5, 0.5), q = (0.5, 0, 0), q = (0.5, 0, 0.5), q = (0.5, 0.5, 0) and q = (0.5, 0.5, 0.5) in the reciprocal axes of the cell that is given, where a distortion would double the primitive cell, the phonons are merely interpolated, so an instability there could be missed.", "The remaining notes are on the crystal's structure and ground state.", "Learned potentials relaxed some other structures of this formula and put them higher, and DFT didn't calculate them, so one may still be lower."]}, "run_times": {"this_property": ["Our DFT code, r²SCAN single point (16 atoms, 24 k-points): 13 s on 4 vCPUs (AMD EPYC).", "Our DFT code, r²SCAN single point (16 atoms, 252 k-points): 12 s on 16 vCPUs (AMD EPYC).", "Our DFT code, r²SCAN relaxation (16 atoms, 100 k-points, 2 steps): 9 s on 16 vCPUs (AMD EPYC).", "Our DFT code, r²SCAN DFPT electron–phonon coupling with its ground state, Boltzmann resistivity and Eliashberg equations (16 atoms, 108 k-points, 4-point q-mesh, 2,048-point fine k- and q-mesh): 2.2 h on 60 vCPUs (Intel Xeon).", "Together these used 132 vCPU-hours."]}}